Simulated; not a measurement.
{"formula": "Cd2Co3O8", "space_group": "P-1", "property": "refractive index and optical absorption", "method": {"name": "r²SCAN+U by independent particles, moved to HSE06's gap, without excitons, local fields, phonons or spin–orbit coupling", "program": "dft", "known_error": "We have no test on magnets, and in our tests on 54 other crystals with direct gaps over 1.2 eV, it missed the refractive index measured below the gap by 3% on average."}, "notes": ["In a magnet one shift for all transitions is crude, and those within an ion's own shell, which colour many such crystals, are missing.", "The onsets share the error of HSE06's gap. In our tests on 44 magnetic insulators of 3d metals, HSE06 missed the measured gap, mostly an edge of absorption, by 0.7 eV on average, and was usually too wide.", "Coordinates of k are in the reciprocal axes of the conventional cell.", "The remaining notes are on the crystal's structure and ground state.", "In our tests on oxides, the gap in r²SCAN with a U missed measured ones by 0.5 eV on average, and was about as often too wide as too narrow.", "r²SCAN+U can choose the wrong magnetic order, or give one to a crystal that really has none.", "With a U, an order of the d orbitals can distort a crystal far more than it really does."], "caution": "The crystal's structure or ground state is in some doubt; see the notes after the results.", "values": {"refractive_index_at_long_wavelengths": 2.66, "electronic_permittivity": 7.09, "refractive_index_at_589_nm": 3.02, "refractive_index_at_589_nm_by_polarisation": {"at 16° from c": 2.75, "at 4° from a": 3.09, "nearly perpendicular to the ac plane": 3.19}, "birefringence_at_long_wavelengths": 0.292, "birefringence_at_589_nm": 0.443, "abbe_number": null, "onset_of_direct_absorption_at_1_per_μm_eV": 2.44, "onset_above_band_gap_eV": 0.11, "onset_of_direct_absorption_at_10_per_μm_eV": 2.58, "direct_absorption_at_589_nm_per_μm": 0, "efficiency_of_an_ideal_solar_cell_0.5_μm_thick_by_direct_absorption_percent": 12.9}, "structure": {"cell": {"a": 4.875, "b": 5.705, "c": 6.049, "alpha": 62.59, "beta": 72.63, "gamma": 89.78}, "sites": [["Cd", "2i", 0.17, 0.7166, 0.5563], ["Co", "1a", 0, 0, 0], ["Co", "2i", 0.4935, 0.2563, 0.9992], ["O", "2i", 0.1081, 0.6806, 0.1973], ["O", "2i", 0.1123, 0.1238, 0.201], ["O", "2i", 0.407, 0.0914, 0.8053], ["O", "2i", 0.4601, 0.5924, 0.7938]], "relaxed_in": "r²SCAN+U (U = 2.3 eV on Co)", "starting_structure": "a calculated one, made by putting other elements into a structure from the Materials Project or the Crystallography Open Database and relaxing it with the learned potential PET-OMat"}, "ground_state": {"method": "r²SCAN+U", "program": "dft", "energy_above_hull_meV_per_atom": 36, "magnetic_order": "ferrimagnetic", "kind_of_order_is_decided_in_this_method": false}, "notes_on_the_results": {"notes": ["Every transition is moved up by 1.07 eV, which makes the least direct gap 2.44 eV, as in HSE06. The band gap in HSE06 is 2.33 eV, and without a phonon or the flip of a spin nothing is absorbed between the two.", "The transition across r²SCAN+U's least direct gap, at a point near k = (0.42, 0.08, 0.21), is weak: its Kane energy 2|p|²/m is 0.21 eV, as a mean over polarisations. That is summed over the 2 transitions within about 0.03 eV of the lowest. The first transition at that point whose mean Kane energy is 1 eV or more lies 2.66 eV higher.", "The polarisations' onsets lie close together: their spread, from where one reaches 1 per μm to where all do, is 0.06 eV.", "Up to 9 eV, the mean ε₂, smoothed by 0.1 eV, has a peak of 9.6 at 4.6 eV.", "The mean index rises by 0.6310 from 656 to 486 nm, for an Abbe number of 3.2, which doesn't count, since the crystal absorbs at or near those wavelengths.", "Sunlight (AM1.5G) offers 8.5 mA/cm² above the band gap of 2.33 eV, of which a film 500 nm thick on a mirror, with no reflection at its front, absorbs 6.9 by direct transitions. With only the radiative loss of a perfect absorber with that gap, a film's efficiency would be 12.9%.", "The remaining notes are on the crystal's structure and ground state.", "The crystal's relaxation began in space group C2/m with 13 atoms in the primitive cell, and didn't keep that symmetry.", "The magnetic order is undecided, since the lowest states are too close to rank with confidence."]}, "run_times": {"this_property": ["HSE06 single point with band energies (13 atoms, 64 k-points, bands at 5 k-points, spin-polarised): 99 s on 16 vCPUs (Intel Xeon 6975P-C).", "r²SCAN+U single point with independent-particle optics (13 atoms, 288 k-points, 119 bands, k·p interpolation between the k-points, spin-polarised): 1.8 min on 16 vCPUs (AMD EPYC).", "r²SCAN+U single point with independent-particle optics (13 atoms, 288 k-points, 1 k-point for the optics, 32 empty bands, spin-polarised): 2.3 min on 16 vCPUs (AMD EPYC).", "Together these used 93 vCPU-minutes."]}}